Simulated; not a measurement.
{"formula": "YPt2", "space_group": "Fd-3m", "property": "plasma frequency and Fermi velocity", "method": {"name": "r²SCAN", "program": "The DFT code and BoltzTraP2 26.3.1", "known_error": "In our tests on 28 metals, its plasma frequencies missed the measured ones by 13% in the median and were mostly too high, most of all in the magnets Fe and FeSn, at 1.7 and 2.6 times the measured."}, "notes": ["BoltzTraP2 interpolated the bands from 165 irreducible k-points. The sums over the Fermi surface are at 300 K, without spin–orbit coupling. The plasma frequency is Drude's, unscreened. All electrons are taken to have one mean free path λ, which isn't calculated. Correlations that make electrons heavier are left out.", "The remaining notes are on the crystal's structure and ground state.", "A real form can lie above another if it is made at high pressure or temperature. DFT can also misrank two forms, as r²SCAN puts rutile above anatase, and hcp Co above bcc."], "values": {"plasma_frequency_eV": 3.74, "rms_fermi_velocity_1e5_m_per_s": 4.74, "resistivity_times_mean_free_path_1e-16_ohm_m2": 17.8}, "structure": {"origin_choice": 2, "cell": {"a": 7.647}, "sites": [["Y", "8a", 0.125, 0.125, 0.125], ["Pt", "16d", 0.5, 0.5, 0.5]], "relaxed_in": "r²SCAN", "starting_structure": "a measured one from the Crystallography Open Database"}, "ground_state": {"method": "r²SCAN", "program": "dft", "energy_above_hull_meV_per_atom": 45, "magnetic_order": "none"}, "notes_on_the_results": {"notes": ["The remaining notes are on the crystal's structure and ground state.", "The crystal lies 45 meV per atom above another structure of this formula, one from our own calculations in space group Cmcm."]}, "run_times": {"this_property": ["r²SCAN single point with band energies, 5 runs (6 atoms, 432 k-points): from 4 s (bands at 35 k-points) to 19 s (bands at 320 k-points) on 4 vCPUs, summing to 51 s.", "BoltzTraP2, band interpolation and Boltzmann transport, 3 runs (6 atoms, 4 bands): from 5 s (35 irreducible k-points) to 7 s (165 irreducible k-points) on 4 vCPUs (AMD EPYC), summing to 17 s.", "Together these used 4.5 vCPU-minutes."]}}